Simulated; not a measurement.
{"formula": "LaN", "space_group": "Fm-3m", "property": "relaxed structure and ground state", "method": {"name": "PBE+D3", "program": "dft", "in_general": "The crystal is relaxed with density functional theory in a plane-wave PAW code, using PBE+D3, with spin. That is PBE, a GGA functional, with the D3(BJ) correction for dispersion forces. DFT starts from a learned potential's guess (PET-MAD or PET-OMat) where that lies near the starting structure, and from the starting structure too where the guess goes far. A few collinear magnetic orders are tried wherever a moment survives, and the relaxation keeps the starting symmetry unless such an order lowers it. All this is at 0 K, for perfectly ordered crystals, without zero-point energy, spin–orbit coupling or a Hubbard U."}, "structure": {"cell": {"a": 5.269}, "sites": [["La", "4a", 0, 0, 0], ["N", "4b", 0.5, 0.5, 0.5]], "relaxed_in": "PBE+D3", "starting_structure": "a measured one from the Crystallography Open Database", "before_relaxation": {"space_group": "Fm-3m", "cell": {"a": 5.29}, "sites": [["La", "4a", 0, 0, 0], ["N", "4b", 0.5, 0.5, 0.5]]}}, "values": {"volume_Å3_per_atom": 18.29, "density_g_per_cm3": 6.94, "formation_energy_eV_per_atom": -1.384, "band_gap_eV": 0.0, "magnetic_order": "none"}, "measured": ["Measured at an unlisted temperature: a = 5.290 Å (Monatshefte für Chemie 111, 1185, 1980; COD 1537959). The relaxed volume is 1.2% smaller."], "notes_on_the_results": {"notes": ["Relaxed LaN: space group Fm-3m, 2 atoms in the primitive cell, 18.29 Å³ per atom, 6.94 g/cm³", "Neighbours: La has 6 N at 2.63 Å and 12 La at 3.73 Å [LaN₆ octahedron]. N has 6 La at 2.63 Å.", "Formation energy: −1.384 eV per atom, from double hcp La (space group P6_3/mmc) and N₂ molecules.", "Magnetism: no moments. No lower state came from starting with parallel spins.", "Band gap (PBE+D3): none, as the valence and conduction bands overlap, by at least 0.11 eV. The density of states at the Fermi level, averaged over about 0.1 eV, is 0.08 per eV per atom."]}, "run_times": {"this_calculation": ["PBE+D3 single point, 5 runs (2 atoms): from 1 s (6×6×6 k-mesh, spin-polarised) to 4 s (11×11×11 k-mesh, spin-polarised, light settings) on 4 vCPUs, summing to 8 s.", "PBE+D3 relaxation, 2 runs (2 atoms): 4 s (8×8×8 k-mesh, 5 steps) and 4 s (18×18×18 k-mesh, 4 steps) on 4 vCPUs.", "PBE+D3 single point with band energies, 4 runs (2 atoms, 11×11×11 k-mesh): from 1 s (bands at 199 k-points) to 2 s (bands at 574 k-points) on 4 vCPUs (AMD EPYC), summing to 5 s.", "s-dftd3, D3 dispersion energies at several volumes (2 atoms): 1 s on 4 vCPUs (Intel Xeon).", "Together these used 88 vCPU-seconds."]}}